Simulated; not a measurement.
{"formula": "ScCrF6", "space_group": "Fm-3m", "property": "band gap and magnetic moments under pressure", "method": {"name": "r²SCAN+U (U = 1 eV on Cr), from cells of slightly less and more volume with the shape and atoms relaxed, at 0 K", "program": "dft", "known_error": "In our tests of r²SCAN on nine mostly stiff crystals without moments, the gap's dE/d ln V was on average 1.0 eV from the measured one and its dE/dP 7 meV per GPa, though a soft crystal's error per GPa can be many times that, and those tests say nothing of a magnet's slopes."}, "notes": ["The remaining notes are on the crystal's structure and ground state.", "In our tests on five chlorides and bromides, the gap in r²SCAN with a U was up to 1.5 eV too narrow. We have tested no fluoride, whose gap may be several eV too narrow.", "r²SCAN+U can choose the wrong magnetic order, or give one to a crystal that really has none."], "caution": "The crystal's structure or ground state is in some doubt; see the notes after the results.", "values": {"gap_slope_with_pressure_meV_per_GPa": 22.1, "gap_slope_with_log_volume_eV": -2.42, "least_direct_gap_slope_with_log_volume_eV": -2.56, "log_moment_slope_with_log_volume": 0.07, "hydrostatic_bulk_modulus_GPa": 109}, "structure": {"cell": {"a": 7.832}, "sites": [["Sc", "4a", 0, 0, 0], ["Cr", "4b", 0.5, 0.5, 0.5], ["F", "24e", 0.2567, 0, 0]], "relaxed_in": "r²SCAN+U (U = 1 eV on Cr)", "starting_structure": "a calculated one, made by putting other elements into a structure from the Materials Project or the Crystallography Open Database and relaxing it with the learned potential PET-OMat"}, "ground_state": {"method": "r²SCAN+U", "program": "dft", "energy_above_hull_meV_per_atom": 7, "band_gap_eV": 3.76, "magnetic_order": "antiferromagnetic"}, "notes_on_the_results": {"notes": ["With 2% less and more volume (steps of 0.02 in ln V), and the shape and atoms relaxed, in the same magnetic order, the pressure changes by +2.29 and −2.09 GPa, which is a bulk modulus of 109 GPa.", "The r²SCAN+U gap changes by +49 meV when squeezed and by −48 meV when stretched, so dE/d ln V is −2.42 eV and dE/dP is 22.1 meV per GPa.", "The least direct gap changes by +52 meV when squeezed and by −51 meV when stretched, so its dE/d ln V is −2.56 eV and its dE/dP is 23.4 meV per GPa.", "The integral of the spin density's size, which is 0.39 μB per atom, changes by −0.14% when squeezed and by +0.14% when stretched, so d ln m/d ln V is 0.07.", "The remaining notes are on the crystal's structure and ground state.", "The crystal lies 7 meV per atom above another structure of this formula, one from our own calculations in space group R-3."]}, "run_times": {"this_property": ["r²SCAN+U relaxation in a fixed cell, 5 runs (16 atoms, 150 k-points, spin-polarised): from 9 s (1 step) to 14 s (3 steps) on 16 vCPUs (AMD EPYC), summing to 59 s.", "r²SCAN+U single point with band energies, 3 runs (16 atoms, 150 k-points, spin-polarised): from 10 s to 11 s (both of those: bands at 26 k-points) on 16 vCPUs (AMD EPYC), summing to 31 s.", "Together these used 24 vCPU-minutes."]}}